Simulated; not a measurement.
{"step": "Ru(Me-amd)2(CO)2* → Ru(CH3NC(CH3)NCH2)(Me-amd)(CO)2* + H*", "covered_by": "NH*, 9 in the cell, or 5.7 a nm²", "abbreviations": {"Me-amd": "N,N'-dimethylacetamidinate, C4H9N2"}, "face": "Ru(0001)", "about": "Part of a network of reactions for the thermal atomic layer deposition of Ru on itself. The slab was cut from the crystal at rev-vdW-DF2's lattice (a = 2.711, c = 4.276 Å), and is 6.4 Å thick, with its lowest 50% of atoms held. In rev-vdW-DF2's tests of this slab with Cl, CO and an adatom, a finer k-mesh than the energies' moved an energy of adsorption by up to 0.01 eV (0.5%), a wider cell (where the site was the same) by 0.01 eV (0.6%), and more held layers by 0.07 eV (3.3%), where the percentages are of those energies' mean size.", "method": "Plane-wave PAW DFT in our DFT code. rev-vdW-DF2 made the structures and vibrations, from starts that learned potentials proposed, and r²SCAN+rVV10, optB88-vdW and RPBE are single points on those structures. optB88-vdW is close kin to rev-vdW-DF2, so their agreement shows little. RPBE has no dispersion, so it binds large fragments too weakly, to the slab and to each other. A star marks what is adsorbed. Energies are electronic, with no zero-point energy unless they say so. PET-MAD ran with D3 dispersion. The slab is Ru100, with its lowest 50 atoms held, in a cell of 1.59 nm² by 27.5 Å, with a dipole correction. Its k-mesh is 2×2 shifted for structures and 3×3 shifted for energies, which are extrapolated from a Gaussian smearing of 0.2 eV. Each energy had a search for lower electronic states. rev-vdW-DF2's also tested for a magnet, and the other methods have spin only where it found one. In a bond or a structure the slab's atoms are marked (s) and the layer's (l), and z is from the slab's highest atom under the layer alone. Atoms count as bonded within 1.22 times the sum of their covalent radii plus 0.1 Å, and hollows of different stacking aren't told apart. Wavenumbers are with the slab held still, so by the reduced mass the stretch of a bond to one of its atoms is too low, by up to about half where that atom is much the lighter. The layer is held still too, so the stretch of a heavy atom's bond to one of its light atoms can be several times too low. The layer's copies are spectators, and whatever the equation names is added to them. Every structure has that same count, which stay whole on the slab but are arranged anew, and its energy is taken against the layer alone, as its own search arranged it, which needn't be the lowest way. What is added can squeeze the spectators into the rest of a small cell, which can cost more than on a wide face at this coverage. Only a metal atom that is added, bare or in a complex, may bond to spectators, and not if one of its ligands is their like. Any other bond to one counts as another species, and so as another step. Whether such a layer would form, or last at a process's temperature, isn't tested here. Each reactant and product is at its lowest found, in a cell of its own with the whole layer. But Ru(Me-amd)2(CO)2* was sought by landing the free molecule, so a lower form may lie behind a barrier. A path may pass through such a form, and the values still count from the given one.", "the_layer_alone_in_rev-vdW-DF2": {"copies_by_their_bonds": {"N to 3 Ru": 9}}, "search": "The learned potential PET-MAD began 18 scans and 40 guesses with the bonds half made, tried tops in 64 further arrangements of the spectators, and refined the lowest. A further search put DFT's top on the clean face among the spectators. Another search began from a low pose of Ru(Me-amd)2(CO)2* that DFT had relaxed. DFT tried only the lowest few paths, and a lower one may exist. Moves between sites, of the spectators too, are taken to be faster than the step.", "known_errors": ["Against 15 barriers of small molecules on Ru, Rh, Ir and NiAl, derived from measurements (three are those of functionals that match molecular beams, one of them RPBE), the mean absolute error was 0.41 eV (46% of the mean size) in rev-vdW-DF2, 0.50 (55%) in r²SCAN+rVV10, 0.35 (39%) in optB88-vdW and 0.16 (18%) in RPBE. On average rev-vdW-DF2 put the 7 from the gas 0.56 eV (77%) too low, the 5 splittings on the surface 0.29 eV (31%) too low and the 3 recombinations 0.28 eV (22%) too high. In rev-vdW-DF2, 29 differences between them of over 0.2 eV (0.87 on average) were 58% off, and 86% had the right sign. So rev-vdW-DF2 missed our pass mark (0.2 eV and 25%, with differences under 50% off and 85% right in sign). RPBE met it. Trends between faces are barely tested. No measured case had a halogen, a precursor or a large ligand, or was on Mo or a silicide.", "In all 26 whole reactions that were checked against tabulated enthalpies (of metal halides, carbonyls and RuO₄), all four methods put the way from the gaseous precursor to the film too far uphill, by a mean 1.6 to 1.9 eV a molecule (47% to 57% of the mean size). Their spread doesn't show this error, and how it's shared among the steps is unknown.", "That check is of clean faces. Among spectators only two values were checked, water's binding among O on Ru and CO's barrier to burning among O on Rh (with 0.44 of a layer, against the measured 0.5), and the mean absolute error was 0.18 eV (20% of the mean size) in rev-vdW-DF2, 0.33 (37%) in r²SCAN+rVV10, 0.18 (21%) in optB88-vdW and 0.27 (30%) in RPBE. These are too few for a pass.", "A lower arrangement may exist. A fragment that is no step's reactant has seldom had such a start.", "Of 161 random states and tops on covered faces, a search twice as long from another seed found one lower by over 0.1 eV for 29 (18%), by 1.12 eV at most, and only a higher one for 25. It found one for 1 of the 2 that had none.", "In 14 random cases with no spin in the narrower cells, VASP's r²SCAN+rVV10 gave the saddles' heights over their two ends within 0.008 eV of this program's on average (1.0% of their mean size), and 0.04 eV at worst."], "outcome": "The top is a saddle that was converged on DFT's forces, with a negative curvature along its mode. DFT relaxations from its two sides gave the structures before and after it. Those could stop at 0.05 eV/Å, so either may be a shelf and no true minimum.", "top_above_the_reactants_eV": {"covered": {"rev-vdW-DF2": 0.43, "r²SCAN+rVV10": 0.45, "optB88-vdW": 0.54, "RPBE": 0.53, "range": "0.11 eV, 23% of their mean size (0.11 eV without RPBE)"}, "clean": {"rev-vdW-DF2": 0.41, "r²SCAN+rVV10": 0.45, "optB88-vdW": 0.49, "RPBE": 0.46}}, "top_above_the_free_molecule_eV": {"covered": {"rev-vdW-DF2": -2.93, "r²SCAN+rVV10": -3.66, "optB88-vdW": -2.75, "RPBE": 1.47, "range": "5.13 eV, 190% of their mean size (0.91 eV without RPBE)", "signs": "differ, but only by RPBE's"}, "clean": {"rev-vdW-DF2": -4.31, "r²SCAN+rVV10": -5.08, "optB88-vdW": -4.12, "RPBE": -0.32}}, "rise_of_the_top_from_the_clean_face_eV": {"rev-vdW-DF2": 1.38, "r²SCAN+rVV10": 1.42, "optB88-vdW": 1.37, "RPBE": 1.79, "range": "0.42 eV, 28% of their mean size (0.05 eV without RPBE)", "signs": "agree"}, "entrance": "PET-MAD pressed the molecule through the layer onto the slab and lifted it off in several ways, and DFT relaxed only the highest point of the lowest one or two, with the height of its centre held and springs that keep its bonds from stretching far, which can raise it. A point whose layer then moved by over 0.8 Å is passed over, so the easiest way in may be lower. It lay 3.5 Å from the slab, and at -0.46 eV against the free molecule in rev-vdW-DF2. So no clear barrier over the gas was seen, but the potential may hide one further in.", "rates": {"about": "By transition-state theory, at kT/h over the highest in free energy of the top and the two sides, with no tunnelling, diffusion or count of equivalent paths. Where two fragments meet, a constant is per site, and is to be multiplied by both coverages. The adsorbate's atoms vibrate harmonically on a rigid slab, with imaginary modes and those under 50 cm⁻¹ raised to that, which understates the entropy of what is loosely bound. They leave out the layer's own vibrations and the entropy of its arrangements. The products apart have no energy here, so no rise to them is counted.", "°C": [200, 300, 400], "forward": {"rev-vdW-DF2_zero_point_change_to_the_top_eV": -0.14, "rev-vdW-DF2_prefactor_over_the_top_at_300_°C_per_s": "7.7e+12", "log10_rate_constant_per_s": {"rev-vdW-DF2": [9.7, 10.3, 10.8], "r²SCAN+rVV10": [9.5, 10.1, 10.6], "optB88-vdW": [8.6, 9.4, 10.0], "RPBE": [8.7, 9.5, 10.1], "range": [1.1, 0.9, 0.8], "range_without_RPBE": [1.1, 0.9, 0.8]}}, "from_the_gas": {"about": "Of an ideal gas that is trapped at every collision, and then either leaves or takes this step, on 15 sites a nm². It assumes a free way to where the path begins, which may be a ready hole in the layer, so the real chance may be orders of magnitude lower.", "collisions_per_site_and_s_at_10_Pa": [4500.0, 4100.0, 3700.0], "log10_chance_per_collision_if_the_way_in_is_free": {"rev-vdW-DF2": [0.0, 0.0, 0.0], "r²SCAN+rVV10": [0.0, 0.0, 0.0], "optB88-vdW": [0.0, 0.0, 0.0], "RPBE": [-27.4, -24.9, -23.0], "range": [27.4, 24.9, 23.0], "range_without_RPBE": [0.0, 0.0, 0.0]}}}, "in_rev-vdW-DF2": {"apart": {"Ru(Me-amd)2(CO)2*": "Ru to 2 Ru; N to 1 Ru (×3); H to 1 Ru; N to 2 Ru; C to 1 Ru"}, "along_the_path": {"before": {"eV_against_the_top_on_the_structures_mesh": -0.48, "parting_C17–H18_Å": 1.12, "bonded": "Ru to 2 Ru; N to 1 Ru (×3); H to 1 Ru; N to 2 Ru; C to 1 Ru"}, "top": {"eV_against_the_top_on_the_structures_mesh": 0.0, "parting_C17–H18_Å": 1.49, "bonded": "Ru to 2 Ru; N to 1 Ru (×3); C to 1 Ru (×2); H to 1 Ru; N to 2 Ru"}, "after": {"eV_against_the_top_on_the_structures_mesh": -0.7, "parting_C17–H18_Å": 2.52, "bonded": "Ru to 2 Ru; N to 1 Ru (×3); C to 1 Ru (×2); H to 3 Ru; N to 2 Ru"}}, "at_the_top": {"bonds_to_the_slab_Å": {"Ru1–Ru(s)": [2.78, 2.79], "N6–Ru(s)": [2.17], "N12–Ru(s)": [2.2], "C17–Ru(s)": [2.26], "H18–Ru(s)": [1.65], "N21–Ru(s)": [2.1, 2.21], "N27–Ru(s)": [2.17], "C34–Ru(s)": [2.02]}, "own_bonds_Å": {"C2–N6": 1.47, "N6–C7": 1.32, "C7–C8": 1.51, "Ru1–N12": 2.21, "C7–N12": 1.4, "N12–C13": 1.48, "C17–N21": 1.46, "Ru1–C22": 2.12, "N21–C22": 1.42, "C22–C23": 1.51, "Ru1–N27": 2.14, "C22–N27": 1.39, "N27–C28": 1.47, "Ru1–C32": 1.85, "C32–O33": 1.17, "Ru1–C34": 2.05, "C34–O35": 1.2}, "bader_charge_e": -1.2, "bader_charges_e": {"Ru1": 0.71, "C2": 0.32, "N6": -1.08, "C7": 0.94, "C8": 0.01, "N12": -1.02, "C13": 0.31, "C17": 0.19, "N21": -0.99, "C22": 0.64, "C23": 0.03, "N27": -0.99, "C28": 0.32, "C32": 0.81, "O33": -1.16, "C34": 0.68, "O35": -1.15}, "work_function_eV": {"the_layer_alone": 3.68, "with_it": 3.42}, "wavenumbers_cm-1": "881i 53 67 81 98 98 110 120 135 146 150 156 181 190 211 216 230 238 244 255 272 274 288 309 322 339 345 365 373 384 391 398 414 439 454 463 485 504 515 529 533 540 545 554 597 645 779 794 841 928 938 989 999 1002 1011 1063 1076 1081 1083 1087 1091 1112 1113 1164 1208 1219 1263 1298 1349 1350 1362 1384 1387 1391 1400 1405 1413 1414 1417 1422 1435 1442 1446 1451 1501 1665 1874 1952 2882 2901 2902 2905 2921 2936 2948 2954 2961 2976 2979 2991 3019 3019 3021 3064 3089", "to_the_nearest_spectators_Å": ["H16–H(l) 2.10", "H5–H(l) 2.25", "H16–H(l) 2.38"], "structure_Å": "Ru1 0.00 0.00 2.31; C2 -3.62 2.70 2.84; H3 -4.49 2.40 2.23; H4 -3.65 2.13 3.79; H5 -3.76 3.77 3.07; N6 -2.39 2.45 2.08; C7 -1.25 2.53 2.73; C8 -1.18 3.07 4.15; H9 -0.64 2.38 4.82; H10 -0.62 4.02 4.14; H11 -2.16 3.26 4.57; N12 -0.04 2.20 2.12; C13 1.16 2.72 2.80; H14 2.05 2.36 2.25; H15 1.25 2.36 3.84; H16 1.19 3.82 2.78; C17 -3.47 -0.53 2.00; H18 -4.39 0.48 1.40; H19 -3.21 0.22 2.76; H20 -4.21 -1.24 2.41; N21 -2.26 -1.20 1.55; C22 -1.34 -1.63 2.54; C23 -1.93 -2.15 3.83; H24 -1.17 -2.32 4.59; H25 -2.67 -1.45 4.24; H26 -2.44 -3.11 3.61; N27 -0.15 -2.12 2.03; C28 0.64 -3.00 2.90; H29 0.76 -2.59 3.91; H30 1.64 -3.12 2.45; H31 0.17 -4.00 2.95; C32 0.27 0.04 4.14; O33 0.46 0.05 5.30; C34 2.00 -0.24 1.92; O35 2.92 -0.43 2.67; Ru(s) -1.35 -0.08 -0.12; Ru(s) 1.51 -0.01 -0.03; Ru(s) -2.64 2.34 -0.07; Ru(s) 0.07 2.30 -0.08; Ru(s) -3.99 0.01 -0.12; Ru(s) -2.60 -2.36 -0.17; Ru(s) 0.06 -2.39 -0.11; H(l) 0.05 5.48 2.20; H(l) -2.63 5.51 2.19; H(l) 2.85 5.42 2.19"}}, "notes": ["In RPBE the reactant lies above the free molecule at this structure, so barriers and rates from that state mean little there."], "run_times": ["a search for a fragment's layers with the learned potential PET-MAD (162 atoms): 2,599 s on 16 vCPUs (AMD EPYC).", "anneals by molecular dynamics, and relaxations with a learned potential, and not DFT (118 atoms): 104 s on one shared H100.", "relaxations with a learned potential, and not DFT (118 atoms): 1 s on one shared H100.", "rev-vdW-DF2 relaxation of a slab in our DFT code, 4 runs (118 atoms): 101 to 317 s each on 16 vCPUs (AMD EPYC, Intel Xeon).", "rev-vdW-DF2 single point on a slab in our DFT code, with a search for lower electronic states, 3 runs (118 atoms): 50 to 2,722 s each on 16 vCPUs (AMD EPYC, Intel Xeon).", "a search for a fragment's poses with the learned potential PET-MAD (135 atoms): 962 s on 16 vCPUs (AMD EPYC).", "a search for a step's saddles with the learned potential PET-MAD, 4 runs (135 to 153 atoms): 917 to 2,826 s each on 16 vCPUs (AMD EPYC, Intel Xeon).", "a search for a fragment's poses among spectators with the learned potential PET-MAD (153 atoms): 2,293 s on 16 vCPUs (AMD EPYC).", "rev-vdW-DF2 search for a saddle and its ends in our DFT code, with the learned potential PET-MAD choosing the steps, 2 runs (153 atoms): 2,290 to 4,653 s each on 16 vCPUs (AMD EPYC, Intel Xeon).", "r²SCAN+rVV10 single point on a slab in our DFT code, with a search for lower electronic states, 2 runs (118 to 153 atoms): 401 to 919 s each on 16 vCPUs (AMD EPYC, Intel Xeon).", "optB88-vdW single point on a slab in our DFT code, with a search for lower electronic states, 2 runs (118 to 153 atoms): 131 to 195 s each on 16 vCPUs (AMD EPYC, Intel Xeon).", "RPBE single point on a slab in our DFT code, with a search for lower electronic states, 2 runs (118 to 153 atoms): 74 to 111 s each on 16 vCPUs (AMD EPYC).", "a run of our DFT code that needed more memory (153 atoms): 485 s on 16 vCPUs (Intel Xeon).", "rev-vdW-DF2 single point on a slab in our DFT code, with a search for lower electronic states (153 atoms): 542 s on 32 vCPUs (AMD EPYC).", "rev-vdW-DF2 force constants of an adsorbate by finite differences in our DFT code, 6 runs (153 atoms): 1,361 to 3,162 s each on 16 vCPUs (AMD EPYC, Intel Xeon)."]}